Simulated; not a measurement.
{"formula": "RbTbCdTe3", "space_group": "Cmcm", "property": "effective masses", "method": {"name": "r²SCAN+rVV10 without spin–orbit coupling or phonons, as the bare bands' conductivity masses, averaged over each edge's carriers at 300 K", "program": "Our DFT code and BoltzTraP2 26.3.1", "known_error": "We have no test with 4f electrons in the core, and in our tests against HSE06 with spin–orbit coupling, r²SCAN's mean masses were 8% off for the electrons of 12 semiconductors and 13% off for the holes of nine, which were mostly too light."}, "notes": ["A carrier's mass is the harmonic mean over directions.", "The distance to the next band is the least at one k-point, among the states within 0.1 eV of the edge.", "Spin–orbit coupling on its heavy atoms can change the masses markedly.", "Real 4f levels, which are left out, can lie within the gap, and then take the place of a band edge.", "Coordinates of k are in the reciprocal axes of the conventional cell.", "The remaining notes are on the crystal's structure and ground state.", "Tb is calculated as trivalent, with its 4f electrons held in the core, so their moment and levels are left out. Its PAW file is pslibrary's, regenerated with an added f projector that was set by agreement with VASP.", "The gap in r²SCAN+rVV10 is typically 20 to 30% too narrow, by our tests.", "With spin–orbit coupling a gap in r²SCAN+rVV10 is usually too narrow, so it needn't be nearer the real one than the gap without.", "The ground state's values with spin–orbit coupling are our DFT code's without it, plus the changes that VASP finds in r²SCAN, since our DFT code can't add it with our PAW files that hold 4f electrons in the core."], "caution": "The crystal's structure or ground state is in some doubt; see the notes after the results.", "values": {"electron_mass_mₑ": 0.55, "electron_masses_by_direction_mₑ": {"along a": 0.24, "along c": 1.3, "along b": 1.7}, "electron_density_of_states_mass_mₑ": 0.78, "effective_density_of_conduction_states_at_300_K_per_cm3": 1.7e+19, "conduction_bottom_at": "zone-boundary point k = (0, 1, 0)", "distance_to_the_next_conduction_band_eV": 0.15, "hole_mass_mₑ": 0.48, "hole_masses_by_direction_mₑ": {"along a": 0.2, "along c": 1.3, "along b": 1.8}, "hole_density_of_states_mass_mₑ": 0.71, "effective_density_of_valence_states_at_300_K_per_cm3": 1.5e+19, "valence_top_at": "Γ", "distance_to_the_next_valence_band_eV": 0.05}, "structure": {"cell": {"a": 4.488, "b": 15.999, "c": 11.753}, "sites": [["Rb", "4c", 0, 0.2484, 0.25], ["Tb", "4a", 0, 0, 0], ["Cd", "4c", 0, 0.5389, 0.25], ["Te", "4c", 0, 0.9289, 0.25], ["Te", "8f", 0, 0.3695, 0.5484]], "relaxed_in": "r²SCAN+rVV10", "starting_structure": "a calculated one from the Open Quantum Materials Database"}, "ground_state": {"method": "r²SCAN+rVV10", "program": "our DFT code", "energy_above_hull_meV_per_atom": 0, "magnetic_order_without_4f_moments": "none"}, "notes_on_the_results": {"notes": ["The remaining notes are on the crystal's structure and ground state.", "The ground state's band edges weren't searched for again with spin–orbit coupling, so its gap with that may be too wide."]}, "run_times": {"this_property": ["Our DFT code, r²SCAN+rVV10 single point with band energies, 6 runs (12 atoms, 24 k-points): from 18 s (bands at 126 k-points) to 33 s (bands at 320 k-points) on 16 vCPUs, summing to 2.3 min.", "BoltzTraP2, band interpolation and Boltzmann transport (12 atoms, 6 bands, 645 irreducible k-points): 17 s on 4 vCPUs (AMD EPYC).", "Together these used 37 vCPU-minutes."]}}